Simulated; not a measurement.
{"formula": "Pb4FeSb6S14", "space_group": "P2_1/c", "property": "the electronic and static permittivities, Born charges and optical vibrations at Γ", "method": {"name": "the dielectric response, starting from the crystal as relaxed in RPBE", "program": "our DFT code", "in_general": "Perturbation theory gives the electronic permittivity and, except in most magnets, the Born charges. Where it can't take the ground state's functional, another stands in. Harmonic vibrations give the ions' part. Against measurements, r²SCAN's electronic permittivity was typically 5% off (HSE06's 2%), at worst 31% high or 66% low, and the top frequency 3%. Across 120 crystals, r²SCAN's static permittivity was typically 4% off below 20, and 21% above. Our DFT code gives the electrons' response and force constants. A repeat uses VASP. Our own scripts take slopes where runs give only forces or Berry phases, impose symmetry and sum rules, find the modes, and apply Gonze and Lee's formulas."}, "structure": {"cell": {"a": 4.081, "b": 21.343, "c": 17.14, "beta": 91.91}, "sites": [["Pb", "4e", 0.036, 0.1362, 0.1725], ["Pb", "4e", 0.0536, 0.2477, 0.4079], ["Fe", "2a", 0, 0, 0], ["Sb", "4e", 0.4055, 0.6722, 0.904], ["Sb", "4e", 0.3925, 0.5765, 0.13], ["Sb", "4e", 0.4237, 0.0403, 0.8259], ["S", "4e", 0.0112, 0.5877, 0.5898], ["S", "4e", 0.0198, 0.0269, 0.2688], ["S", "4e", 0.0539, 0.1235, 0.4631], ["S", "4e", 0.0899, 0.2036, 0.6817], ["S", "4e", 0.4318, 0.7287, 0.4787], ["S", "4e", 0.4529, 0.6724, 0.2092], ["S", "4e", 0.4844, 0.549, 0.4158]], "relaxed_in": "RPBE", "starting_structure": "a measured one from the Crystallography Open Database"}, "values": {"electronic_permittivity": null, "static_permittivity": null, "refractive_index": null, "birefringence": null, "lowest_optical_vibration_at_Γ_in_cm⁻¹": null, "highest_vibration_at_Γ_without_the_longitudinal_shift_in_cm⁻¹": null, "highest_vibration_at_Γ_with_the_longitudinal_shift_in_cm⁻¹": null}, "notes_on_the_results": {"notes": ["Permittivity: no result. This cell's response would need more memory than we allow."]}, "run_times": {"this_calculation": ["Our DFT code, RPBE DFPT Γ-point phonons, permittivity and Born charges with their ground state, out of memory (50 atoms, 40 k-points, spin-polarised): 8.6 min on 16 vCPUs (Intel Xeon)."]}}